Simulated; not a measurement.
{"formula": "CuGa3As2Te2", "space_group": "P-4m2", "property": "point defect", "of": {"defect": "Si on Ga's site", "site": ["Ga", "1d", 0, 0, 0.5]}, "method": {"name": "HSE06 supercell at one k-point, with the atoms held where r²SCAN+rVV10 left them after a search in PBEsol, and corrected for its size", "program": "VASP 6.6.1, with our DFT code for the band gap and the permittivities, and pydefect 0.10.1 for the correction", "known_error": "Twenty donors' levels were 0.13 eV from measured ones on average, but the eight deeper than 0.1 eV were 0.3 off and the worst 1.2."}, "notes": ["Charges from +1 to −1 were calculated, in a supercell of 64 atoms whose images lie 11.6 Å apart. There, at one mean-value k-point, away from Γ, VASP relaxed 13 defect structures with PBEsol, and then, with r²SCAN+rVV10, the best at each charge that the defect held. A relaxation stops, often at its first step in the second functional, once it is predicted to gain under 4 meV more in the first or 8 meV in the second, and that gain is counted. One that runs out of steps may have up to 50 meV left. The size correction (after Kumagai and Oba) uses a static permittivity of 12.3 to 12.5 by axis, from our DFT code's perturbation theory with r²SCAN. That functional gives this crystal a direct gap of only 0.42 eV, so the permittivity is a rough one, from a coarse k-mesh that avoids the points of high symmetry. Of two sites it is on the one that is lowest at a charge of +1, by 0.07 eV in PBEsol. Its other charges were started only there, and on another site its levels may differ.", "Only the nearest neighbours are listed, so longer bonds may be left out.", "A shallow level's depth isn't the hybrid's own, since the model takes its mass and permittivity from the study in r²SCAN.", "The remaining notes are on the crystal's structure and ground state.", "r²SCAN+rVV10 puts Cu's and Ag's filled d levels too high, so such a compound's gap is typically 0.6 to 1.1 eV too narrow, and can close.", "With spin–orbit coupling a gap in r²SCAN+rVV10 is usually too narrow, so it needn't be nearer the real one than the gap without."], "caution": "Some of these results are doubtful; see the notes after them.", "values": {"host_band_gap_eV": 0.93, "stable_charges": [1, 0], "transition_levels": [{"charges": "+1/0", "above_valence_band_eV": 0.93, "below_conduction_band_eV": 0.0, "kind": "shallow donor"}]}, "structure": {"cell": {"a": 4.098, "c": 11.733}, "sites": [["Cu", "1a", 0, 0, 0], ["Ga", "1d", 0, 0, 0.5], ["Ga", "2f", 0.5, 0.5, 0.2653], ["As", "2g", 0, 0.5, 0.3822], ["Te", "2g", 0, 0.5, 0.8742]], "relaxed_in": "r²SCAN+rVV10", "starting_structure": "a calculated one, made by putting other elements into a structure from the Materials Project or the Crystallography Open Database and relaxing it with the learned potential PET-OMat"}, "ground_state": {"method": "r²SCAN+rVV10", "program": "our DFT code", "energy_above_hull_meV_per_atom": 16, "magnetic_order": "none"}, "notes_on_the_results": {"notes": ["VASP then ran HSE06 on three of the defect's structures and on the perfect cell, with the atoms held. Those are the states that were stable in r²SCAN or might become so, and the hybrid hasn't tested any other charge. The valence-band top is the perfect cell's highest level, moved by r²SCAN's step from its k-point to the true top, and the gap of 0.9 eV is HSE06's by our DFT code. These values leave out spin–orbit coupling, which narrows the ground state's gap by 0.12 eV.", "As the Fermi level rises through the gap, the defect's charge goes from +1 to 0. (+1/0) is shallow: no deeper state of its electron was found, and a hydrogen-like model with a calculated band mass of 0.082 free-electron masses binds it by under 0.01 eV. No negative state was found to be stable in the gap (though the crossing (+1/−1) lies only 0.31 eV inside the conduction band).", "Counting from the valence-band top, the study from r²SCAN+rVV10's energies, in the same gap, has (+1/0) shallow, under 0.01 eV from the conduction-band bottom by a hydrogen-like model.", "At a charge of +1, it has 4 As at 2.41 Å, where Ga had 4 As at 2.47 Å.", "In HSE06 some of the charge is in a band at a charge of 0, so that state is left out.", "These further numbers aren't settled. A state at a charge of 0 isn't counted, since some of the charge is in a band. If it is counted, then by HSE06's own states, at +1, 0 and −1, (+1/0) lies 0.09 eV inside the conduction band. The energy of so spread an electron depends on the cell. At its one k-point, the perfect crystal's lowest empty level lies 0.45 eV above the conduction-band bottom, and the electron gains up to 0.08 eV by exchange with itself."]}, "run_times": {"this_property": ["Our DFT code, r²SCAN single point, 2 runs (8 atoms): 11 s (50 k-points) and 14 s (196 k-points) on 4 vCPUs (AMD EPYC).", "Our DFT code, r²SCAN single point with band energies, 3 runs (8 atoms): from 11 s (147 k-points, bands at 4 k-points) to 30 s (128 k-points, bands at 85 k-points) on 4 vCPUs (AMD EPYC), summing to 54 s.", "Our DFT code, HSE06 single point with band energies (8 atoms, 147 k-points, bands at 3 k-points): 2.0 min on 16 vCPUs (AMD EPYC).", "Our DFT code, HSE06 single point (8 atoms, 147 k-points): 60 s on 16 vCPUs (AMD EPYC).", "Our DFT code, r²SCAN DFPT permittivity and Born charges with their ground state (8 atoms, 50 k-points): 6.3 min on 4 vCPUs (AMD EPYC).", "Our DFT code, r²SCAN DFPT Γ-point phonons with their ground state (8 atoms, 50 k-points): 22 min on 4 vCPUs (AMD EPYC).", "pydefect, finite-size charge corrections, 14 runs: 2 to 3 s each on 4 vCPUs (AMD EPYC), summing to 30 s.", "Its runs, timed or not, include those on the perfect crystal, and the semilocal search for the defect's structures."]}}